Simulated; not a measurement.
{"formula": "C36H24N6O8S4Zn2", "space_group": "P-1", "property": "refractive index and optical absorption", "method": {"name": "r²SCAN+rVV10 by independent particles, moved to HSE06's gap, without excitons, local fields, phonons or spin–orbit coupling", "program": "dft", "known_error": "In our tests on 54 crystals with direct gaps over 1.2 eV, it missed the refractive index measured below the gap by 3% on average, while Abbe numbers were about a quarter too high, and absorption near the edge was often only half the measured."}, "notes": ["Local fields would lower the index and the absorption most for light polarised perpendicular to its layers. In our tests on four layered semiconductors, that index less the one within the layers was 0.2 to 0.6 too high, so a large birefringence may be half the real one, and a small one many times too small or of the wrong sign.", "The onsets share the error of HSE06's gap. In our tests on 150 semiconductors to which it gave 1 to 4 eV, HSE06 missed the measured gap by 0.3 eV on average, and was up to about 1 eV too narrow in ionic ones.", "Coordinates of k are in the reciprocal axes of the conventional cell.", "The remaining notes are on the crystal's structure and ground state.", "The gap in r²SCAN+rVV10 is typically 20 to 30% too narrow, by our tests."], "values": {"refractive_index_at_long_wavelengths": 1.82, "electronic_permittivity": 3.3, "refractive_index_at_589_nm": 1.88, "refractive_index_at_589_nm_by_polarisation": {"at 49° from b": 1.75, "at 44° from a": 1.87, "at 8° from c": 2.0}, "birefringence_at_long_wavelengths": 0.229, "birefringence_at_589_nm": 0.255, "abbe_number": 18, "onset_of_direct_absorption_at_1_per_μm_eV": 3.93, "onset_above_band_gap_eV": 0.08, "onset_of_direct_absorption_at_10_per_μm_eV": 4.16, "direct_absorption_at_589_nm_per_μm": 0, "efficiency_of_an_ideal_solar_cell_0.5_μm_thick_by_direct_absorption_percent": 0.1}, "structure": {"cell": {"a": 7.982, "b": 10.317, "c": 12.02, "alpha": 68.58, "beta": 76.69, "gamma": 82.31}, "sites": [["N", "2i", -0.0031, 0.4027, 0.2179], ["N", "2i", 0.275, 0.964, 0.8079], ["N", "2i", 0.3251, 0.6217, 0.5181], ["H", "2i", 0.0296, 0.1557, 0.4517], ["H", "2i", 0.0461, 0.7519, 0.0225], ["H", "2i", 0.0591, 0.8689, 0.3207], ["H", "2i", 0.0615, 0.0776, 0.8647], ["H", "2i", 0.1755, 0.027, 0.4131], ["H", "2i", 0.1391, 0.3761, 0.4708], ["H", "2i", 0.1849, 0.5487, 0.2592], ["H", "2i", 0.2382, 0.3022, 0.2184], ["H", "2i", 0.2811, 0.5972, 0.9559], ["H", "2i", 0.3714, 0.8899, 0.5501], ["H", "2i", 0.4194, 0.804, 0.3864], ["H", "2i", 0.4781, 0.8513, 0.7396], ["Zn", "2i", 0.3867, 0.9515, 0.9465], ["C", "2i", 0.0339, 0.7088, 0.9552], ["C", "2i", 0.0601, 0.0678, 0.6889], ["C", "2i", 0.076, 0.0463, 0.4857], ["C", "2i", 0.1152, 0.2623, 0.0938], ["C", "2i", 0.1425, 0.5698, 0.8312], ["C", "2i", 0.1265, 0.0391, 0.7923], ["C", "2i", 0.1479, 1.0172, 0.5974], ["C", "2i", 0.1236, 0.3218, 0.1791], ["C", "2i", 0.1648, 0.6228, 0.9183], ["C", "2i", 0.2004, 0.4725, 0.4485], ["C", "2i", 0.2268, 0.568, 0.331], ["C", "2i", 0.2526, 0.5046, 0.5385], ["C", "2i", 0.2599, 0.1697, 0.0575], ["C", "2i", 0.2999, 0.9356, 0.6163], ["C", "2i", 0.3087, 0.6895, 0.3068], ["C", "2i", 0.3595, 0.9126, 0.7216], ["C", "2i", 0.355, 0.7102, 0.4037], ["C", "2i", 0.3516, 0.7951, 0.1825], ["O", "2i", 0.2267, 0.0931, 0.0048], ["O", "2i", 0.2829, 0.7911, 0.0989], ["O", "2i", 0.4033, 0.1738, 0.0832], ["O", "2i", 0.4556, 0.884, 0.1687], ["S", "2i", 0.2179, 0.3784, 0.6879], ["S", "2i", 0.3149, 0.46, 0.7868]], "relaxed_in": "r²SCAN+rVV10", "starting_structure": "a measured one from the Crystallography Open Database"}, "ground_state": {"method": "r²SCAN+rVV10", "program": "dft", "energy_above_hull_meV_per_atom": 241, "magnetic_order": "none"}, "notes_on_the_results": {"notes": ["Every transition is moved up by 0.78 eV, which makes the least direct gap 3.85 eV, as in HSE06. That is also its band gap, to within 0.02 eV.", "The transition across r²SCAN+rVV10's least direct gap, at the zone-boundary point k = (0, 0, 0.5), is forbidden or nearly so: its Kane energy 2|p|²/m is under 0.01 eV. The first transition at that point whose mean Kane energy is 1 eV or more lies 0.51 eV higher.", "Some polarisation reaches 1 per μm at 3.92 eV, and at 4.11 eV all of them do, a spread of 0.19 eV. The first polarisation lies at 45° from c and the last at 22° from a, 87° apart.", "Up to 11 eV, the mean ε₂, smoothed by 0.1 eV, has 5 peaks, of which the lowest in energy and the most prominent are 5.0 at 4.5 eV, 3.6 at 6.1 eV, 3.8 at 6.5 eV and 2.7 at 8.3 eV.", "The remaining notes are on the crystal's structure and ground state.", "Its volume ends 8% smaller than in the measured structure from which it began. The calculation leaves out thermal and zero-point expansion."]}, "run_times": {"this_property": ["HSE06 single point with band energies (80 atoms, 8 k-points, bands at 5 k-points): 30 s on 32 vCPUs (AMD EPYC).", "r²SCAN+rVV10 single point with independent-particle optics (80 atoms, 24 k-points, 12-point k-mesh for the optics, 354 bands, k·p interpolation between the k-points): 78 s on 16 vCPUs (AMD EPYC).", "r²SCAN+rVV10 single point with independent-particle optics (80 atoms, 24 k-points, 1 k-point for the optics, 116 empty bands): 77 s on 16 vCPUs (AMD EPYC).", "Together these used 57 vCPU-minutes."]}}